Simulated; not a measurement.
{"series": "Ions by the loss of Br from BH₃₋ₙBrₙ, in the gas", "what_changes": "the number of H ligands that Br replaces, n", "about": "These values are gathered from the members' own records, and the series may have further members that aren't given here. A pair of members is compared in the methods that have both. The methods disagree on it if two put it in opposite orders, each by more than any stated margin, and it's otherwise too close to tell if one is within that margin. Signs are counted likewise. A percentage is null where the mean size is within the margin. Agreement between methods doesn't show that they're right.", "quantities": [{"quantity": "the threshold at 0 K of dissociative attachment, with the electron on what is lost, in eV", "methods_and_checks": ["A threshold is the least energy that an electron has to bring for the parts at rest, with no barrier or resonance calculated, and a negative one means that the step gives out energy. Single points in PySCF, in a triple-zeta basis with diffuse functions (quadruple zeta for CCSD(T)), on ωB97X-D3(BJ) structures, with a shared spin–orbit shift and, unless the value is vertical, zero-point energy. A member may never have been made. Each ion has the lowest form that any start reached. Other isomers weren't searched for, and may lie lower. Thresholds of attachment aren't checked against measurements."], "members": [{"member": "e⁻ + BH2Br → BH2 + Br⁻", "ωB97M-V": 1.31, "PBE0-D3(BJ)": 1.28, "r²SCAN-D4": 1.17, "B2GP-PLYP-D3(BJ)": 1.23, "CCSD(T)": 1.26}, {"member": "e⁻ + BHBr2 → BHBr + Br⁻", "ωB97M-V": 1.17, "PBE0-D3(BJ)": 1.11, "r²SCAN-D4": 1.0, "B2GP-PLYP-D3(BJ)": 1.11, "CCSD(T)": 1.09}, {"member": "e⁻ + BBr3 → BBr2 + Br⁻", "ωB97M-V": 1.02, "PBE0-D3(BJ)": 0.93, "r²SCAN-D4": 0.8, "B2GP-PLYP-D3(BJ)": 0.96, "CCSD(T)": 0.93}], "agreement": {"margin": 0.05, "all methods": {"on_each_member's_sign": {"agree": 3, "disagree": 0}, "on_each_pair's_order": {"agree": 3, "disagree": 0}}, "PBE0-D3(BJ) against ωB97M-V": {"on_each_member's_sign": {"agree": 3, "disagree": 0}, "on_each_pair's_order": {"agree": 3, "disagree": 0}, "mean_difference": -0.06, "mean_absolute_difference_as_percent_of_the_mean_size": 5.1, "mean_absolute_difference_in_changes_between_members_as_percent_of_their_mean_size": 20.7}, "r²SCAN-D4 against ωB97M-V": {"on_each_member's_sign": {"agree": 3, "disagree": 0}, "on_each_pair's_order": {"agree": 3, "disagree": 0}, "mean_difference": -0.177, "mean_absolute_difference_as_percent_of_the_mean_size": 15.1, "mean_absolute_difference_in_changes_between_members_as_percent_of_their_mean_size": 27.6}, "B2GP-PLYP-D3(BJ) against ωB97M-V": {"on_each_member's_sign": {"agree": 3, "disagree": 0}, "on_each_pair's_order": {"agree": 3, "disagree": 0}, "mean_difference": -0.0667, "mean_absolute_difference_as_percent_of_the_mean_size": 5.7, "mean_absolute_difference_in_changes_between_members_as_percent_of_their_mean_size": 6.9}, "CCSD(T) against ωB97M-V": {"on_each_member's_sign": {"agree": 3, "disagree": 0}, "on_each_pair's_order": {"agree": 3, "disagree": 0}, "mean_difference": -0.0733, "mean_absolute_difference_as_percent_of_the_mean_size": 6.3, "mean_absolute_difference_in_changes_between_members_as_percent_of_their_mean_size": 13.8}}}, {"quantity": "the threshold at 0 K of dissociative ionisation, in eV", "methods_and_checks": ["A threshold is the least energy that an electron has to bring for the parts at rest, with no barrier or resonance calculated, and a negative one means that the step gives out energy. Single points in PySCF, in a triple-zeta basis with diffuse functions (quadruple zeta for CCSD(T)), on ωB97X-D3(BJ) structures, with a shared spin–orbit shift and, unless the value is vertical, zero-point energy. A member may never have been made. Each ion has the lowest form that any start reached. Other isomers weren't searched for, and may lie lower. The check that follows covers only the members that are marked as within it. On 16 measured thresholds of dissociative ionisation (of halomethanes, three hydrides and three carbonyls), ωB97M-V is off by a mean of 0.25 eV (2.1%), which passes the limit of 3% that was set beforehand, as do its trends."], "members": [{"member": "e⁻ + BH2Br → BH2⁺ + Br + 2 e⁻", "ωB97M-V": 12.7, "PBE0-D3(BJ)": 12.97, "r²SCAN-D4": 13.04, "B2GP-PLYP-D3(BJ)": 12.67, "CCSD(T)": 12.73}, {"member": "e⁻ + BHBr2 → BHBr⁺ + Br + 2 e⁻", "ωB97M-V": 11.75, "PBE0-D3(BJ)": 11.97, "r²SCAN-D4": 11.98, "B2GP-PLYP-D3(BJ)": 11.76, "CCSD(T)": 11.79}, {"member": "e⁻ + BBr3 → BBr2⁺ + Br + 2 e⁻", "ωB97M-V": 11.26, "PBE0-D3(BJ)": 11.41, "r²SCAN-D4": 11.37, "B2GP-PLYP-D3(BJ)": 11.26, "CCSD(T)": 11.31}], "agreement": {"margin": 0.05, "all methods": {"on_each_member's_sign": {"agree": 3, "disagree": 0}, "on_each_pair's_order": {"agree": 3, "disagree": 0}}, "PBE0-D3(BJ) against ωB97M-V": {"on_each_member's_sign": {"agree": 3, "disagree": 0}, "on_each_pair's_order": {"agree": 3, "disagree": 0}, "mean_difference": 0.213, "mean_absolute_difference_as_percent_of_the_mean_size": 1.8, "mean_absolute_difference_in_changes_between_members_as_percent_of_their_mean_size": 8.3}, "r²SCAN-D4 against ωB97M-V": {"on_each_member's_sign": {"agree": 3, "disagree": 0}, "on_each_pair's_order": {"agree": 3, "disagree": 0}, "mean_difference": 0.227, "mean_absolute_difference_as_percent_of_the_mean_size": 1.9, "mean_absolute_difference_in_changes_between_members_as_percent_of_their_mean_size": 16.0}, "B2GP-PLYP-D3(BJ) against ωB97M-V": {"on_each_member's_sign": {"agree": 3, "disagree": 0}, "on_each_pair's_order": {"agree": 3, "disagree": 0}, "mean_difference": -0.00667, "mean_absolute_difference_as_percent_of_the_mean_size": 0.1, "mean_absolute_difference_in_changes_between_members_as_percent_of_their_mean_size": 2.8}, "CCSD(T) against ωB97M-V": {"on_each_member's_sign": {"agree": 3, "disagree": 0}, "on_each_pair's_order": {"agree": 3, "disagree": 0}, "mean_difference": 0.04, "mean_absolute_difference_as_percent_of_the_mean_size": 0.3, "mean_absolute_difference_in_changes_between_members_as_percent_of_their_mean_size": 1.4}}}, {"quantity": "the threshold at 0 K of dissociative attachment, with the electron on what remains, in eV", "methods_and_checks": ["A threshold is the least energy that an electron has to bring for the parts at rest, with no barrier or resonance calculated, and a negative one means that the step gives out energy. Single points in PySCF, in a triple-zeta basis with diffuse functions (quadruple zeta for CCSD(T)), on ωB97X-D3(BJ) structures, with a shared spin–orbit shift and, unless the value is vertical, zero-point energy. A member may never have been made. Each ion has the lowest form that any start reached. Other isomers weren't searched for, and may lie lower. Thresholds of attachment aren't checked against measurements."], "members": [{"member": "e⁻ + BH2Br → BH2⁻ + Br", "note": "The singlet of BH2⁻ lies too close to its triplet to be sure of its spin.", "ωB97M-V": 4.27, "PBE0-D3(BJ)": 4.14, "r²SCAN-D4": 4.01, "B2GP-PLYP-D3(BJ)": 4.32, "CCSD(T)": 4.26}, {"member": "e⁻ + BHBr2 → BHBr⁻ + Br", "ωB97M-V": 3.45, "PBE0-D3(BJ)": 3.65, "r²SCAN-D4": 3.67, "B2GP-PLYP-D3(BJ)": 3.58, "CCSD(T)": 3.4}, {"member": "e⁻ + BBr3 → BBr2⁻ + Br", "ωB97M-V": 2.56, "PBE0-D3(BJ)": 2.75, "r²SCAN-D4": 2.74, "B2GP-PLYP-D3(BJ)": 2.7, "CCSD(T)": 2.47}], "agreement": {"margin": 0.05, "all methods": {"on_each_member's_sign": {"agree": 3, "disagree": 0}, "on_each_pair's_order": {"agree": 3, "disagree": 0}}, "PBE0-D3(BJ) against ωB97M-V": {"on_each_member's_sign": {"agree": 3, "disagree": 0}, "on_each_pair's_order": {"agree": 3, "disagree": 0}, "mean_difference": 0.0867, "mean_absolute_difference_as_percent_of_the_mean_size": 5.1, "mean_absolute_difference_in_changes_between_members_as_percent_of_their_mean_size": 19.3}, "r²SCAN-D4 against ωB97M-V": {"on_each_member's_sign": {"agree": 3, "disagree": 0}, "on_each_pair's_order": {"agree": 3, "disagree": 0}, "mean_difference": 0.0467, "mean_absolute_difference_as_percent_of_the_mean_size": 6.4, "mean_absolute_difference_in_changes_between_members_as_percent_of_their_mean_size": 28.1}, "B2GP-PLYP-D3(BJ) against ωB97M-V": {"on_each_member's_sign": {"agree": 3, "disagree": 0}, "on_each_pair's_order": {"agree": 3, "disagree": 0}, "mean_difference": 0.107, "mean_absolute_difference_as_percent_of_the_mean_size": 3.1, "mean_absolute_difference_in_changes_between_members_as_percent_of_their_mean_size": 5.3}, "CCSD(T) against ωB97M-V": {"on_each_member's_sign": {"agree": 3, "disagree": 0}, "on_each_pair's_order": {"agree": 3, "disagree": 0}, "mean_difference": -0.05, "mean_absolute_difference_as_percent_of_the_mean_size": 1.5, "mean_absolute_difference_in_changes_between_members_as_percent_of_their_mean_size": 4.7}}}]}